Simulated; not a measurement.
{"formula": "LiBrO4·H2O", "space_group": "C2/c", "property": "surface energy and band edges", "of": {"face": "(1 1 -1)", "termination": "Br, with H at 0.25 Å beneath it as cut"}, "method": {"name": "r²SCAN on a slab, with HSE06 for the band edges that are marked so", "program": "dft"}, "notes": ["The cut breaks 4.9 Br–O (1.62 to 1.63 Å) and 2.5 Li–O (2.18 Å) bonds per nm², besides 4.9 H···O (1.98 Å) hydrogen bonds, for the two new faces together.", "The slab is bare and stoichiometric. A learned potential (PET-OMat) chose its cut and starting positions, from which r²SCAN relaxed it, with its middle held.", "The remaining notes are on the crystal's structure and ground state.", "The gap in r²SCAN is typically 20 to 30% too narrow, by our tests."], "caution": "Some of these results are doubtful; see the notes after them.", "structure": {"cell": {"a": 14.497, "b": 5.511, "c": 10.567, "beta": 111.68}, "sites": [["Li", "4c", 0.25, 0.25, 0], ["Li", "4e", 0, 0.5739, 0.25], ["H", "8f", 0.096, 0.4417, 1.0119], ["H", "8f", 0.1413, 0.3743, 0.441], ["Br", "8f", 0.1312, 0.058, 0.2123], ["O", "8f", 0.0634, 0.179, 0.6521], ["O", "8f", 0.0645, 0.3008, 0.158], ["O", "8f", 0.1209, 0.4572, 0.9386], ["O", "8f", 0.1715, 0.0557, 0.3779], ["O", "8f", 0.2239, 0.0621, 0.1619]], "relaxed_in": "r²SCAN", "starting_structure": "a measured one from the Crystallography Open Database", "slab": {"atoms": 180, "thickness_A": 24.0, "surface_cell": {"a": 7.75, "b": 10.73, "gamma": 78.5}}}, "values": {"surface_energy_J_per_m2": null, "ionisation_energy_eV": null, "electron_affinity_eV": null}, "ground_state": {"method": "r²SCAN", "program": "dft", "energy_above_hull_meV_per_atom": 171, "magnetic_order": "none"}, "notes_on_the_results": {"notes": ["Relaxing forms new O–O bonds of 1.25 Å, as in O₂ or its anion, but the run has none of the spin that those have. So its figures are unreliable, and none is given as a value.", "The remaining notes are on the crystal's structure and ground state.", "Learned potentials relaxed some other structures of this formula and put them higher, and DFT didn't calculate them, so one may still be lower."], "on_the_method": {"known_error": "None applies, since it gives no value."}}, "run_times": {"this_property": ["The learned potential PET-OMat, first guess at the structure, which DFT may not use (36 atoms): 14 s on 4 vCPUs (AMD EPYC).", "The learned potential PET-OMat, screening and relaxations of candidate slabs, 4 runs: from 8 s (at most 128 atoms) to 12 min (at most 128 atoms, 12 faces) on 16 vCPUs (Intel Xeon), summing to 20 min.", "r²SCAN relaxation in a fixed cell, 7 runs (cell with vacuum): from 75 s (144 atoms, 3 k-points, 9 steps) to 8.6 min (180 atoms, 20 k-points, 11 steps) on 16 vCPUs (Intel Xeon), summing to 22 min.", "r²SCAN single point, 11 runs: from 11 s (36 atoms, 40 k-points) to 7.0 min (180 atoms, 42 k-points, cell with vacuum) on 16 vCPUs, summing to 16 min.", "r²SCAN single point (36 atoms, 32 k-points): 13 s on 4 vCPUs (Intel Xeon).", "r²SCAN single point with band energies, 3 runs (cell with vacuum): from 3.8 min (216 atoms, 4 k-points, bands at 13 k-points) to 23 min (180 atoms, 42 k-points, bands at 17 k-points) on 16 vCPUs (Intel Xeon), summing to 31 min.", "r²SCAN single point with band energies, 2 runs (36 atoms, bands at 1 k-point): 13 s (16 k-points) and 15 s (20 k-points) on 4 vCPUs (Intel Xeon).", "HSE06 single point with band energies (36 atoms, 16 k-points, bands at 1 k-point): 22 s on 16 vCPUs (Intel Xeon).", "HSE06 single point, 3 runs (cell with vacuum): from 2.2 min (108 atoms, 3 k-points) to 4.8 min (144 atoms, 3 k-points) on 16 vCPUs, summing to 9.5 min.", "Together these used 26 vCPU-hours.", "These runs were for 3 cuts of its faces together."]}}